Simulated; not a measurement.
{"formula": "AgCSO3F3", "space_group": "R-3", "property": "infrared spectrum", "method": {"name": "r²SCAN+rVV10, from the harmonic vibrations at Γ and the Born charges, with the response to a field in r²SCAN", "program": "dft", "known_error": "In our tests of r²SCAN on 200 measured infrared and Raman lines of 41 crystals, half of the frequencies were within 1.6% and nine in ten within 7%, soft ones worst, but no intensity was compared with a measurement."}, "notes": ["By symmetry, the optical modes are 9Ag + 9Eg, seen in Raman spectra alone; and 8Au + 8Eu, seen in infrared spectra alone.", "Only a few kinds of bond are examined in naming a mode's motion, so it may also stretch others.", "The lines are at their harmonic, transverse frequencies. Stability away from Γ wasn't calculated. Intensities are areas, averaged over directions and for a mole of the formula as it's written. A relative one has the largest as 100, and is null where symmetry forbids the line. Brackets give the direction of the field that is absorbed. Only the main shares of the kinetic energy are given.", "The remaining notes are on the crystal's structure and ground state.", "r²SCAN+rVV10 puts Cu's and Ag's filled d levels too high, so such a compound's gap is typically 0.8 to 1.5 eV too narrow, and can close."], "values": {"infrared_active_lines": 16, "strongest_line_cm-1": 1189, "its_intensity_km_per_mol": 2272, "total_intensity_km_per_mol": 3431, "highest_polar_longitudinal_frequency_cm-1": 1267, "lines": [{"frequency_cm-1": 37, "symmetry": "Eu (⊥ c)", "relative_intensity": 0, "raman_active": false, "kinetic_energy": "F 60%, O 27%", "motion": "turns CF₃SO₃ groups"}, {"frequency_cm-1": 37, "symmetry": "Ag", "relative_intensity": null, "raman_active": true, "kinetic_energy": "Ag 82%"}, {"frequency_cm-1": 40, "symmetry": "Eg", "relative_intensity": null, "raman_active": true, "kinetic_energy": "F 54%, O 21%, Ag 16%", "motion": "turns CF₃SO₃ groups"}, {"frequency_cm-1": 54, "symmetry": "Au (∥ c)", "relative_intensity": 0, "raman_active": false, "kinetic_energy": "F 100%"}, {"frequency_cm-1": 55, "symmetry": "Eg", "relative_intensity": null, "raman_active": true, "kinetic_energy": "O 47%, S 24%, F 22%", "motion": "shifts CF₃SO₃ groups"}, {"frequency_cm-1": 67, "symmetry": "Ag", "relative_intensity": null, "raman_active": true, "kinetic_energy": "F 95%"}, {"frequency_cm-1": 86, "symmetry": "Eu (⊥ c)", "relative_intensity": 3, "raman_active": false, "kinetic_energy": "Ag 53%, O 26%"}, {"frequency_cm-1": 100, "symmetry": "Eg", "relative_intensity": null, "raman_active": true, "kinetic_energy": "Ag 78%, F 16%"}, {"frequency_cm-1": 131, "symmetry": "Ag", "relative_intensity": null, "raman_active": true, "kinetic_energy": "F 50%, O 23%, S 18%", "motion": "shifts CF₃SO₃ groups"}, {"frequency_cm-1": 149, "symmetry": "Au (∥ c)", "relative_intensity": 0, "raman_active": false, "kinetic_energy": "Ag 55%, F 29%"}, {"frequency_cm-1": 184, "symmetry": "Ag", "relative_intensity": null, "raman_active": true, "kinetic_energy": "O 86%"}, {"frequency_cm-1": 188, "symmetry": "Au (∥ c)", "relative_intensity": 0, "raman_active": false, "kinetic_energy": "O 99%"}, {"frequency_cm-1": 217, "symmetry": "Eu (⊥ c)", "relative_intensity": 0, "raman_active": false, "kinetic_energy": "F 49%, O 44%", "motion": "bends CF₃SO₃ groups"}, {"frequency_cm-1": 220, "symmetry": "Eg", "relative_intensity": null, "raman_active": true, "kinetic_energy": "O 50%, F 42%", "motion": "bends CF₃SO₃ groups"}, {"frequency_cm-1": 320, "symmetry": "Au (∥ c)", "relative_intensity": 0, "raman_active": false, "kinetic_energy": "O 50%, F 35%", "motion": "bends CF₃SO₃ groups"}, {"frequency_cm-1": 327, "symmetry": "Ag", "relative_intensity": null, "raman_active": true, "kinetic_energy": "O 50%, F 37%", "motion": "bends CF₃SO₃ groups"}, {"frequency_cm-1": 345, "symmetry": "Eg", "relative_intensity": null, "raman_active": true, "kinetic_energy": "F 49%, O 45%", "motion": "bends CF₃SO₃ groups"}, {"frequency_cm-1": 349, "symmetry": "Eu (⊥ c)", "relative_intensity": 0, "raman_active": false, "kinetic_energy": "O 50%, F 44%", "motion": "bends CF₃SO₃ groups"}, {"frequency_cm-1": 507, "symmetry": "Eu (⊥ c)", "relative_intensity": 4, "raman_active": false, "kinetic_energy": "O 52%, F 36%", "motion": "bends CF₃SO₃ groups"}, {"frequency_cm-1": 508, "symmetry": "Eg", "relative_intensity": null, "raman_active": true, "kinetic_energy": "O 49%, F 38%", "motion": "bends CF₃SO₃ groups"}, {"frequency_cm-1": 568, "symmetry": "Eu (⊥ c)", "relative_intensity": 1, "raman_active": false, "kinetic_energy": "F 55%, O 27%", "motion": "bends CF₃SO₃ groups"}, {"frequency_cm-1": 568, "symmetry": "Eg", "relative_intensity": null, "raman_active": true, "kinetic_energy": "F 54%, O 27%", "motion": "bends CF₃SO₃ groups"}, {"frequency_cm-1": 607, "symmetry": "Au (∥ c)", "relative_intensity": 11, "raman_active": false, "kinetic_energy": "S 49%, O 33%", "motion": "bends CF₃SO₃ groups"}, {"frequency_cm-1": 642, "symmetry": "Ag", "relative_intensity": null, "raman_active": true, "kinetic_energy": "S 45%, O 38%", "motion": "bends CF₃SO₃ groups"}, {"frequency_cm-1": 764, "symmetry": "Ag", "relative_intensity": null, "raman_active": true, "kinetic_energy": "F 74%", "motion": "stretches C–S"}, {"frequency_cm-1": 765, "symmetry": "Au (∥ c)", "relative_intensity": 0, "raman_active": false, "kinetic_energy": "F 74%", "motion": "stretches C–S"}, {"frequency_cm-1": 994, "symmetry": "Au (∥ c)", "relative_intensity": 23, "raman_active": false, "kinetic_energy": "O 67%, C 16%", "motion": "stretches S–O symmetrically"}, {"frequency_cm-1": 1039, "symmetry": "Ag", "relative_intensity": null, "raman_active": true, "kinetic_energy": "O 73%", "motion": "stretches S–O symmetrically"}, {"frequency_cm-1": 1161, "symmetry": "Eu (⊥ c)", "relative_intensity": 1, "raman_active": false, "kinetic_energy": "C 59%, F 19%", "motion": "stretches C–F antisymmetrically"}, {"frequency_cm-1": 1164, "symmetry": "Eg", "relative_intensity": null, "raman_active": true, "kinetic_energy": "C 49%, O 18%, S 17%", "motion": "stretches C–F antisymmetrically"}, {"frequency_cm-1": 1183, "symmetry": "Au (∥ c)", "relative_intensity": 6, "raman_active": false, "kinetic_energy": "C 55%, O 19%, F 16%"}, {"frequency_cm-1": 1189, "symmetry": "Eg", "relative_intensity": null, "raman_active": true, "kinetic_energy": "O 38%, S 27%, C 26%", "motion": "stretches S–O antisymmetrically"}, {"frequency_cm-1": 1189, "symmetry": "Eu (⊥ c)", "relative_intensity": 100, "raman_active": false, "kinetic_energy": "O 45%, S 34%, C 16%", "motion": "stretches S–O antisymmetrically"}, {"frequency_cm-1": 1195, "symmetry": "Ag", "relative_intensity": null, "raman_active": true, "kinetic_energy": "C 63%, F 19%", "motion": "stretches C–F symmetrically"}]}, "structure": {"cell": {"a": 5.147, "c": 32.538}, "sites": [["Ag", "6c", 0, 0, 0.1654], ["C", "6c", 0, 0, 0.3831], ["S", "6c", 0, 0, 0.4399], ["O", "18f", 0.0072, 0.2784, 0.451], ["F", "18f", 0.0277, 0.2562, 0.6304]], "relaxed_in": "r²SCAN+rVV10", "starting_structure": "a measured one from the Crystallography Open Database"}, "ground_state": {"method": "r²SCAN+rVV10", "program": "dft", "energy_above_hull_meV_per_atom": 127, "magnetic_order": "none"}, "notes_on_the_results": {"notes": ["The Born charges, as means over directions and each element's atoms, are 1.29 for Ag, 2.01 for C, 2.86 for S, −1.34 for O and −0.71 for F. A line's dipole needn't follow from the mean Born charges, since their principal values run from 1.80 to 3.38 for S, from −2.32 to −0.73 for O and from −1.36 to −0.29 for F.", "The remaining notes are on the crystal's structure and ground state.", "Its volume ends 6% smaller than in the measured structure from which it began. The calculation leaves out thermal and zero-point expansion."]}, "run_times": {"this_property": ["r²SCAN+rVV10 finite-difference Γ-point phonons with their ground state (18 atoms, 49 k-points): 86 s on 16 vCPUs (AMD EPYC).", "r²SCAN DFPT permittivity and Born charges with their ground state (18 atoms, 49 k-points, further k-points of its own for the field's response): 13 s on 16 vCPUs (AMD EPYC).", "Together these used 26 vCPU-minutes."]}}